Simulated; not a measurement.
{"material": "amorphous Ga₂₀Si₁₆Ge₁₄S₅₀", "nominal_atomic_percent": {"Ga": 20.0, "Ge": 14.0, "S": 50.0, "Si": 16.0}, "how_its_cells_were_made": "A learned potential (a NEP) cooled 6 melts of about 100 atoms (starting temperature 1200 K) at 0.7 K/ps, under 0.3 GPa, and another, PET-MAD, annealed them. VASP, in r²SCAN+rVV10 without spin, then relaxed each glass's atoms and volume at 0 K. The melts were cooled under a load, which was chosen to bring six trial glasses near their measured densities. So fast a quench leaves more disorder than a real glass has, and the composition may really crystallise or unmix.", "cell": "Number 1 of 6. One cell's values scatter about the glass's.", "atoms_in_the_cell": {"Ga": 20, "Ge": 14, "S": 50, "Si": 16}, "structure": {"method": "A learned potential's quench, last relaxed in r²SCAN+rVV10 by our DFT code.", "cubic_cell_side_angstrom": 13.319, "positions_angstrom": {"Ga": [[5.5, 12.31, 0.47], [9.37, 9.83, 8.98], [4.19, 7.66, 3.64], [8.63, 11.16, 4.98], [3.28, 5.13, 1.09], [11.32, 11.99, 7.0], [7.38, 6.19, 7.43], [0.41, 3.55, 11.88], [5.27, 4.46, 3.97], [6.51, 8.13, 4.32], [4.18, 1.23, 1.96], [6.88, 4.75, 11.75], [5.43, 8.25, 0.35], [8.94, 8.34, 1.89], [9.02, 9.42, 6.59], [2.47, 10.62, 1.39], [12.58, 12.33, 3.94], [12.87, 8.84, 2.25], [11.3, 7.65, 11.56], [4.57, 1.17, 11.61]], "Ge": [[2.2, 1.83, 12.37], [6.69, 10.51, 3.64], [7.07, 9.75, 1.34], [8.17, 6.63, 3.4], [5.59, 5.81, 0.32], [12.83, 7.53, 0.15], [0.94, 5.42, 0.15], [10.81, 3.74, 1.11], [4.62, 11.57, 4.54], [5.9, 11.05, 7.21], [7.92, 8.25, 10.55], [6.49, 2.52, 10.7], [12.22, 1.62, 9.42], [5.85, 3.07, 8.2]], "S": [[0.42, 11.77, 10.09], [6.88, 8.31, 6.69], [1.78, 10.03, 12.61], [4.35, 12.08, 11.57], [11.56, 9.09, 9.77], [11.09, 6.34, 1.32], [13.19, 5.99, 7.24], [9.13, 4.59, 12.21], [5.67, 8.91, 11.27], [10.29, 2.88, 9.15], [5.35, 2.06, 3.87], [1.11, 0.07, 0.06], [10.19, 12.04, 9.52], [7.48, 11.39, 12.93], [3.38, 8.4, 1.53], [9.54, 5.67, 7.06], [11.26, 5.76, 10.3], [8.31, 0.3, 2.73], [11.77, 11.28, 12.63], [2.07, 2.45, 5.83], [11.61, 2.43, 12.45], [0.52, 3.62, 9.59], [13.27, 4.09, 1.87], [7.74, 3.35, 1.53], [1.29, 6.99, 10.03], [8.29, 1.31, 11.3], [3.22, 5.41, 3.53], [11.63, 1.1, 3.68], [2.07, 0.46, 8.39], [5.23, 1.16, 7.16], [0.85, 9.35, 7.31], [7.04, 11.54, 9.37], [0.5, 7.19, 3.59], [0.34, 10.96, 2.31], [2.71, 2.74, 1.17], [3.71, 3.61, 8.8], [3.3, 7.19, 7.12], [9.16, 7.94, 12.44], [10.54, 11.22, 3.55], [12.22, 1.29, 7.07], [10.73, 8.21, 5.28], [3.12, 9.64, 4.66], [8.66, 2.81, 4.82], [6.04, 4.63, 6.4], [11.36, 4.78, 4.46], [7.01, 6.23, 9.78], [3.9, 10.55, 8.12], [1.03, 12.41, 5.35], [9.11, 13.13, 6.1], [5.8, 1.27, 0.3]], "Si": [[0.54, 11.69, 12.23], [6.15, 11.01, 11.18], [9.61, 0.93, 4.35], [3.97, 12.19, 2.29], [6.83, 5.12, 2.28], [1.33, 7.37, 7.91], [9.84, 6.21, 5.03], [11.78, 11.09, 10.52], [13.1, 5.62, 9.34], [0.91, 0.81, 6.61], [2.9, 9.27, 6.75], [7.43, 2.15, 3.23], [3.29, 1.97, 7.53], [12.45, 5.76, 2.94], [10.73, 9.12, 3.21], [9.8, 2.84, 11.2]]}}, "density": {"method": "The volume that VASP's r²SCAN+rVV10 gave after the learned potential's quench.", "known_error": "It was about 4% under the measured density in 32 chalcogenide glasses and films.", "g_per_cm3": 3.14}, "thermal_conductivity": {"method": "Calculated by the harmonic theory of Allen and Feldman, in r²SCAN+rVV10 without spin, by our plane-wave PAW DFT code. That relaxed the cell's atoms again at its volume, to 0.003 eV/Å, and found its force constants by perturbation theory, at 420 eV and Γ. They were interpolated to 4×4×4 wavevectors, with the long-ranged forces of the Born charges. A mode's diffusivity sums its couplings to the others by the heat flux, and we gave that sum's delta function a Gaussian's standard deviation of 0.69 meV, which is four spacings of the lower half of the modes. The modes have Bose–Einstein statistics, and the structure is frozen at every temperature. Anharmonicity, the long free paths of sound waves, any electrons' heat and a film's interfaces are left out.", "known_error": "It usually reads low, and it failed its check on changes. For about 35 chalcogenide glasses and films at room temperature, it gave a median of about 0.75 of the measured value, and 0.6 to 1.15 for eight in ten. Most bulk selenides read about 0.7, as did Ge₂Sb₂Te₅, the best-measured film, while one laboratory's films and two Te-rich glasses mostly read high. It followed the changes among bulk Ge–Ga–Se glasses, but among like tellurides it did worse than assuming none. Other temperatures are unchecked, and many such glasses soften or crystallise below 600 K.", "cautions": ["Some of these results are doubtful; see the notes after them."], "at_300_k_w_per_m_k": 0.268, "along_x_y_and_z_at_300_k_w_per_m_k": [0.281, 0.271, 0.252], "by_temperature_w_per_m_k": {"100 K": 0.213, "150 K": 0.241, "200 K": 0.256, "250 K": 0.264, "300 K": 0.268, "400 K": 0.274, "500 K": 0.276, "600 K": 0.278}, "notes_on_the_results": {"cautions": ["In this cell, some interpolated modes away from Γ are imaginary, and are left out."]}}, "dielectric_response": {"method": "Perturbation theory in r²SCAN+rVV10 by our DFT code, on one shifted k-point, with the ions' part from the harmonic modes at Γ. One soft mode can dominate that part in a cell.", "known_error": "These weren't checked against measurements, and defect levels in a quenched cell's gap can inflate them. In 99 chalcogenide cells the electronic constant was a median 6% above that of a method in VASP, and the static one 9%.", "electronic_dielectric_constant": 7.51, "static_dielectric_constant": 15.8, "mean_born_charges_e": {"Ga": 2.08, "Ge": 1.05, "S": -1.86, "Si": 2.29}}, "run_times": ["r²SCAN+rVV10 relaxation, perturbation theory with a field and Allen–Feldman sums in our DFT code (100 atoms): 694 s on 16 vCPUs (AMD EPYC)."]}